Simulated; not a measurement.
{"formula": "Co2MnSi", "space_group": "Fm-3m", "property": "dilute substitutional solute", "of": {"solute": "Ba"}, "method": {"name": "r²SCAN supercell, relaxed in a fixed cell and corrected for its strain", "program": "dft", "known_error": "In pure non-magnetic metals, plain r²SCAN missed 22 measured heats of solution by 0.13 eV on average and up to 0.5, 32 changes of volume by 0.6 Å³ and up to 3.8, with transition metals' the worst, and 18 bindings with a vacancy by 0.07 eV and up to 0.2, and all three heats at saturation were 0.3 to 0.7 eV too high; no compound was checked; no magnet was checked in this functional."}, "notes": ["One atom of Ba took the place of one of Mn or Si or Co in a ferromagnetic supercell of 64 atoms that repeats every 9.7 Å, and the atoms were relaxed in the fixed cell. Each of three unlike sites was calculated.", "No site between the atoms was calculated. Each relaxation kept its starting symmetry, so a lower form with less would have been missed. Zero-point motion and the entropy of vibrations are left out.", "The remaining notes are on the crystal's structure and ground state.", "r²SCAN can give a metal moments that are too large, or that the real one lacks, and can choose the wrong order."], "caution": "Some of these results are doubtful; see the notes after them.", "structure": {"cell": {"a": 5.584}, "sites": [["Co", "8c", 0.25, 0.25, 0.25], ["Mn", "4a", 0, 0, 0], ["Si", "4b", 0.5, 0.5, 0.5]], "relaxed_in": "r²SCAN", "starting_structure": "a calculated one from the Materials Project"}, "values": {"replaces": "Mn", "heat_of_solution_from_its_element_eV": 6.69, "chemical_potential_of_the_replaced_atom_for_that_heat_from_its_element_eV": -1.0, "replaces_at_saturation": "Si", "heat_of_solution_at_saturation_eV": 6.89, "change_of_volume_Å3_per_solute_atom": 19.8}, "ground_state": {"method": "r²SCAN", "program": "dft", "energy_above_hull_meV_per_atom": 0, "magnetic_order": "ferromagnetic"}, "notes_on_the_results": {"notes": ["Its heat of solution on Mn is 6.69 eV, counted from bcc Ba (space group Im-3m). That is for the growth of the host that favours the solute most, with a chemical potential, counted from the element at 0 K, of −1.00 eV for Mn, in equilibrium with elemental Co and solid CoSi from the Materials Project. It would be 6.89 eV on Si and 8.37 eV on Co, in the growth that favours each. So those differences aren't site preferences. In a growth in which the host is poorest in Mn, the Ba prefers the site of Mn to that of Si by 0.76 eV. In a growth in which the host is poorest in Si, the Ba prefers the site of Si to that of Mn by 0.35 eV. In a growth in which the host is poorest in Co, the Ba prefers the site of Mn to that of Si by 0.76 eV. At saturation the heat on Si is 6.89 eV, with chemical potentials, counted from the elements at 0 K, of 0.00 eV for Ba and −1.51 eV for Si, in equilibrium with elemental Ba and solid MnCo₂ from our own calculations. That heat depends on how stable solid MnCo₂ really is, for which only a predicted structure was used. The higher that is, the less dissolves.", "Relaxing moves the nearest atoms: 8 Co by 0.06 Å outwards on average; 6 Si by 0.16 Å outwards on average. By the cell's stress and the host's bulk modulus, each atom of Ba would swell the crystal by 19.8 Å³, or 182% of a mean atom's volume. For the fixed cell's strain, 0.27 eV has been taken off its energy there. For so large a misfit, larger cells changed the heats by up to 0.2 eV in our tests. The Ba has next to no moment. It changes the crystal's net moment by +0.80 μB."]}, "run_times": {"this_property": ["Choice of a supercell: 2 s on 16 vCPUs (Intel Xeon).", "r²SCAN single point, 3 runs (4 atoms, 3,456 k-points, spin-polarised): 6 to 8 s each on 4 vCPUs (AMD EPYC), summing to 21 s.", "r²SCAN single point, 3 runs (64 atoms, 6×6×6 k-mesh, spin-polarised): 69 s to 2.4 min each on 16 vCPUs (AMD EPYC), summing to 4.8 min.", "r²SCAN relaxation in a fixed cell, 6 runs (64 atoms, 3×3×3 k-mesh, spin-polarised): from 38 s (5 steps) to 1.7 min (7 steps) on 16 vCPUs (AMD EPYC), summing to 5.6 min.", "Together these used 2.8 vCPU-hours.", "Its runs, timed or not, include those on the perfect crystal, but not any shared ones behind its elements' energies and its competing phases."]}}